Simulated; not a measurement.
{"formula": "Ca3Ge3Si", "space_group": "C2/m", "property": "Bader charges", "method": {"name": "r²SCAN, with Bader's analysis of the density", "program": "our DFT code", "known_error": "In our tests on over 100 crystals, our DFT code's and VASP's mean charges of an element differed by 0.01 e in the median, and by about 0.3 e at most, in perchlorates, where our DFT code's match a calculation with all the electrons."}, "notes": ["Sites are numbered by element in the order of the structure's list, and are given only where an element's atoms differ by 0.05 e or more.", "A Bader charge is not an oxidation state: in a salt it's usually smaller, and in an alloy it also counts how the atoms share the space.", "Our own script averages the atoms' charges, and gives any maximum of the density on a bond between two like atoms of a non-metal or metalloid to those atoms.", "Electrons between the atoms, as in an electride, count as an atom's unless the density has a maximum there."], "structure": {"cell": {"a": 10.946, "b": 4.539, "c": 13.704, "beta": 108.89}, "sites": [["Ca", "4i", 0.0145, 0, 0.3802], ["Ca", "4i", 0.1052, 0, 0.9219], ["Ca", "4i", 0.2323, 0, 0.2284], ["Ge", "4i", 0.3261, 0, 0.4571], ["Ge", "4i", 0.3939, 0, 0.9242], ["Ge", "4i", 0.4821, 0, 0.7704], ["Si", "4i", 0.2712, 0, 0.6204]], "relaxed_in": "r²SCAN", "starting_structure": "a calculated one from the Alexandria database"}, "values": {"mean_charges_e": {"Ca": 1.34, "Ge": -1.15, "Si": -0.56}, "charges_of_unlike_sites_e": {"Ge1": -0.78, "Ge2": -1.32, "Ge3": -1.36}, "mean_basin_volumes_Å3": {"Ca": 14.9, "Ge": 31.0, "Si": 23.2}}, "ground_state": {"method": "r²SCAN", "program": "our DFT code", "energy_above_hull_meV_per_atom": 86, "magnetic_order": "none"}, "run_times": {"this_property": ["Our DFT code, r²SCAN single point with Bader charges (14 atoms, 288 k-points): 21 s on 16 vCPUs (AMD EPYC)."]}}